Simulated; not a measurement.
{"formula": "Ag2Au2In", "space_group": "C2/c", "property": "Mössbauer parameters", "of": {"nucleus": "197Au"}, "method": {"name": "r²SCAN", "program": "dft", "known_error": "Those of linear gold(I) were 11 to 38% too small, and those of square-planar gold(III) up to 1.9 mm/s off, most of all where the measured one is near zero."}, "notes": ["Spin–orbit coupling is left out, which can move the gradients at and beside Au and In. In our tests it moved some heavy elements' by next to nothing, and Bi's in Bi₂Se₃ by over half.", "Where the asymmetry is near 1, the signs and Vzz's axis say little."], "structure": {"cell": {"a": 9.944, "b": 5.216, "c": 7.65, "beta": 113.69}, "sites": [["Ag", "8f", 0.1023, 0.151, 0.4492], ["Au", "8f", 0.1979, 0.334, 0.152], ["In", "4e", 0, 0.6492, 0.25]], "relaxed_in": "r²SCAN", "starting_structure": "a calculated one from the Alexandria database"}, "values": {"sites": {"Au": {"isomer_shift_mm_per_s": null, "quadrupole_splitting_mm_per_s": -0.6, "Vzz_1e21_V_per_m2": -4.97, "asymmetry": 0.95, "Vzz_axis": "at 76° to its shortest bond (to In)"}}}, "ground_state": {"method": "r²SCAN", "program": "dft", "energy_above_hull_meV_per_atom": 20, "magnetic_order": "none"}, "notes_on_the_results": {"notes": ["The parameters are for atoms at rest. Velocities are for the γ ray of 77.3 keV. The splitting has the sign of eQVzz, for the ground level's tabulated quadrupole moment Q of +547 mb (Stone, IAEA, INDC(NDS)-0833, 2021).", "At Au the isomer shift comes out as +1.20 mm/s.", "At Au, a coarser mesh of k-points changes the quadrupole splitting by 0.03 mm/s.", "By Löwdin's projections in the DFT code, Au's d orbitals hold 9.74 electrons, and dxy + dx²−y² − (dxz + dyz)/2 − dz² is −0.03, with z along the axis of Vzz. These counts move charge from anions to cations, so they compare only between sites with like neighbours, and to about 0.03 electron. A positive imbalance makes Vzz more positive, but uneven p orbitals, which aren't counted, often outweigh it.", "The isomer shift is against a source in Pt, from the density at the nucleus by a straight line that is fitted to the measured shifts of 12 sites. It misses those by nearly a fifth of their range, so the shift isn't given as a value."]}, "run_times": {"this_property": ["r²SCAN single point with electric field gradients (10 atoms, 2,304 k-points): 96 s on 16 vCPUs (Intel Xeon).", "r²SCAN single point with electric field gradients on a coarser k-mesh as a check (10 atoms, 1,008 k-points): 30 s on 16 vCPUs (Intel Xeon).", "r²SCAN single point (10 atoms, 540 k-points): 23 s on 16 vCPUs (AMD EPYC).", "Together these used 40 vCPU-minutes."]}}